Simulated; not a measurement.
{"formula": "Ni4B3", "space_group": "Pnma", "property": "relaxed structure and ground state", "method": {"name": "BEEF-vdW", "program": "VASP 6.6.1", "in_general": "The crystal is relaxed with density functional theory in VASP, a plane-wave PAW code, using BEEF-vdW, a nonlocal van der Waals functional that was trained on molecules, solids and surfaces, with spin. DFT starts from a learned potential's guess (PET-MAD or PET-OMat) where that lies near the starting structure, and from the starting structure too where the guess goes far. A few collinear magnetic orders are tried wherever a moment survives, and the relaxation keeps the starting symmetry unless such an order lowers it. All this is at 0 K, for perfectly ordered crystals, without zero-point energy, spin–orbit coupling or a Hubbard U. VASP gives the energies, forces and stresses, and our own optimiser moves the atoms and the cell, with the stress corrected for the finite cutoff."}, "structure": {"cell": {"a": 12.032, "b": 2.999, "c": 6.622}, "sites": [["Ni", "4c", 0.0497, 0.25, 0.2511], ["Ni", "4c", 0.1237, 0.25, 0.6712], ["Ni", "4c", 0.3001, 0.25, 0.8825], ["Ni", "4c", 0.351, 0.25, 0.4944], ["B", "4c", 0.0246, 0.25, 0.9391], ["B", "4c", 0.2427, 0.25, 0.1847], ["B", "4c", 0.4617, 0.25, 0.9786]], "relaxed_in": "BEEF-vdW", "starting_structure": "a measured one from the Crystallography Open Database", "before_relaxation": {"space_group": "Pnma", "cell": {"a": 11.954, "b": 2.982, "c": 6.568}, "sites": [["Ni", "4c", 0.0503, 0.25, 0.249], ["Ni", "4c", 0.1244, 0.25, 0.6675], ["Ni", "4c", 0.2998, 0.25, 0.8788], ["Ni", "4c", 0.3516, 0.25, 0.4912], ["B", "4c", 0.0315, 0.25, 0.9328], ["B", "4c", 0.2435, 0.25, 0.1792], ["B", "4c", 0.4644, 0.25, 0.9815]]}}, "values": {"volume_Å3_per_atom": 8.53, "density_g_per_cm3": 7.43, "formation_energy_eV_per_atom": -0.245, "band_gap_eV": 0.0, "magnetic_order": "none"}, "measured": ["Measured at an unlisted temperature: a = 11.954 Å, b = 2.982 Å and c = 6.568 Å (Acta Chemica Scandinavica, 1967; COD 1510943). The relaxed volume is 2.1% larger. In the measured cell, the relaxed fractional coordinates put every atom within 0.10 Å of its measured place. One B atom's 2 nearest B in the measured crystal lie at a mean of 1.89 Å, and in the relaxed one the same atoms lie at a mean of 1.80 Å. Either the calculation or the measurement may be at fault, since published coordinates are often much less sure than the cell."], "notes_on_the_results": {"notes": ["Relaxed Ni₄B₃: space group Pnma, 28 atoms in the primitive cell, 8.53 Å³ per atom, 7.43 g/cm³", "Neighbours: Ni1 has 7 B at 2.08 to 2.36 Å and 6 Ni (2 at 2.50, 2 at 2.56 and 2 at 2.62 Å). Ni2 has 6 B at 2.14 to 2.22 Å and 7 Ni at 2.54 to 2.63 Å. Ni3 has 4 B (1 at 2.05, 2 at 2.06 and 1 at 2.12 Å) and 8 Ni at 2.47 to 2.64 Å. Ni4 has 6 B at 2.13 to 2.43 Å and 7 Ni at 2.47 to 2.64 Å. B1 and B3 have 2 B at 1.78 to 1.80 Å (113 to 114° apart) and 7 Ni at 2.05 to 2.22 Å. B2 has 9 Ni at 2.06 to 2.43 Å.", "Formation energy: −0.245 eV per atom, from ferromagnetic fcc Ni (space group Fm-3m) and α-rhombohedral B (space group R-3m).", "Magnetism: no moments. No lower state came from starting with parallel spins.", "Band gap (BEEF-vdW): none, so it is a metal. The density of states at the Fermi level, averaged over about 0.1 eV, is 0.42 per eV per atom."]}, "run_times": {"this_calculation": ["The learned potential PET-OMat, first guess at the structure, which DFT may not use (28 atoms): 8 s on 4 vCPUs (Intel Xeon).", "VASP, BEEF-vdW single point, 4 runs (28 atoms): from 2.9 min (96 k-points, light settings) to 8.6 min (198 k-points) on 32 vCPUs, summing to 22 min.", "The learned potential PET-OMat, finite-difference Hessian to precondition DFT's relaxation (28 atoms): 10 s on 4 vCPUs (Intel Xeon).", "VASP, BEEF-vdW relaxation (28 atoms, 84 k-points, 4 steps): 15 min on 32 vCPUs (AMD EPYC).", "VASP, BEEF-vdW single point with band energies (28 atoms, 198 k-points, bands at 128 k-points): 29 min on 32 vCPUs (AMD EPYC).", "Together these used 35 vCPU-hours."]}}